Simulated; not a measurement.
{"formula": "C10H18O4", "space_group": "P-1", "property": "band gap", "method": {"name": "HSE06, without phonons or spin–orbit coupling, but for the values that name the coupling", "program": "dft", "known_error": "In our tests on crystals of molecules or rare-gas atoms, HSE06's gap was 2 to 4.6 eV narrower than our G₀W₀'s and 3.8 narrower than one measured band gap, though 0.3 above one edge of absorption."}, "notes": ["HSE06's band edges were sought on its k-mesh, at points where the ground state's bands lie at or near their edges, and where its own levels pointed to a narrower gap. So a place that symmetry doesn't fix is usually taken from those bands, and is only rough.", "Coordinates of k are in the reciprocal axes of the conventional cell."], "values": {"band_gap_eV": 6.68, "gap_type": "indirect", "valence_top_at": "near k = (0.27, −0.27, 0.08)", "conduction_bottom_at": "Γ", "least_direct_gap_eV": 6.74, "least_direct_gap_at": "Γ", "band_gap_with_spin_orbit_eV": 6.68}, "structure": {"cell": {"a": 4.222, "b": 7.731, "c": 8.593, "alpha": 113.41, "beta": 89.92, "gamma": 98.31}, "sites": [["C", "2i", 0.0313, 0.4939, 0.0842], ["C", "2i", 0.1892, 0.3251, 0.0644], ["C", "2i", 0.2366, 0.0974, 0.359], ["C", "2i", 0.323, 0.1311, 0.2019], ["C", "2i", 0.3614, 0.2669, 0.5232], ["H", "2i", -0.024, 0.0595, 0.3559], ["H", "2i", 0.1883, 0.5121, 0.8502], ["H", "2i", 0.1914, 0.6215, 0.1691], ["H", "2i", 0.2561, 0.3925, 0.5357], ["H", "2i", 0.241, 0.0064, 0.0858], ["H", "2i", 0.3048, 0.2352, 0.6339], ["H", "2i", 0.3376, 0.9712, 0.35], ["H", "2i", 0.378, 0.6948, 0.474], ["H", "2i", 0.4184, 0.8293, 0.8003], ["O", "2i", 0.1689, 0.2885, 0.2041], ["O", "2i", 0.3236, 0.2337, 0.9402]], "relaxed_in": "r²SCAN+rVV10", "starting_structure": "a measured one from the Crystallography Open Database"}, "ground_state": {"method": "r²SCAN+rVV10", "program": "dft", "energy_above_hull_meV_per_atom": 116, "band_gap_eV": 5.27, "magnetic_order": "none"}, "notes_on_the_results": {"notes": ["Spin–orbit coupling doesn't change the gap in r²SCAN on this structure, and so is taken not to change HSE06's.", "The remaining notes are on the crystal's structure and ground state.", "Its volume ends 7% smaller than in the measured structure from which it began. The calculation leaves out thermal and zero-point expansion."]}, "run_times": {"this_property": ["HSE06 single point with band energies (32 atoms, 30 k-points, bands at 7 k-points): 15 s on 16 vCPUs (AMD EPYC).", "r²SCAN single point, 2 runs (32 atoms): 7 s (48 k-points) and 11 s (180 k-points) on 16 vCPUs (AMD EPYC).", "r²SCAN single point with band energies, 2 runs (32 atoms, 48 k-points): 6 s (bands at 22 k-points) and 10 s (bands at 147 k-points) on 16 vCPUs (AMD EPYC).", "r²SCAN+SOC single point with band energies (32 atoms, 48 k-points, with a search for the band edges over many further k-points): 13 s on 16 vCPUs (AMD EPYC).", "Together these used 17 vCPU-minutes.", "Of these, the runs added for a study of the band edges with spin–orbit coupling (methods run: r²SCAN, r²SCAN+SOC) used 13 vCPU-minutes.", "A calculation may also rest on runs that weren't added for it."]}}